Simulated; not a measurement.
{"material": "amorphous SiO₂/largely crystalline HfO₂ with an oxide layer of 75% V and 25% Be", "family": "dipole layers between amorphous silica and largely crystalline hafnia", "design": {"dopant": "Be", "codopant": "V", "share": 75}, "added_cations_1e14_per_cm2": {"Be": 1.81, "V": 5.44}, "method": "Learned potentials made this structure. NEP89 quenched the two films, and PET-MAD relaxed them, and then, with every mass set to 25 u, melted the middle of the stack at 5000 K, held it at 3200 K for 4.5 ps, cooled it to 1400 K in 9 ps and then to 100 K, and relaxed it. r²SCAN at 500 eV (PAW, Γ point, dipole correction) then relaxed it for up to 12 steps, towards 0.12 eV/Å. Atoms tagged 0 stayed where the potentials put them, and those tagged 2 moved as one body. The undoped stacks' and crystalline oxides' values were calculated beforehand in the DFT code, with the same PAW files. A threshold shift is the vacuum step of a blank, which is the same stack with a layer of HfO₂, less this stack's.", "check_against_measurements": "This method missed its check: for six elements, differences between mean shifts were 0.32 V off, where 0.25 was allowed and predicting no change gives 0.44. That supports a large change's direction, and not its size. The other quantities are unchecked. No measured shift was compared for Be. No measured shift was compared for V.", "limits": "There is no silicon channel, gate metal or fixed charge, and the layer was put at the interface by hand. The potentials have no explicit long-range electrostatics. PET-MAD's energies favour large dipoles more than r²SCAN's do, so it probably exaggerates differences between layers. The slab's free faces can set its gap. The melt's height is fixed by an assumed volume for each oxide, which the added thickness mostly repeats.", "note": "This is one small glass. Its step scatters from glass to glass by 0.6 to 1.2 V, depending on the layer, so only the mean of many is a prediction. A state's shares are as the DFT code divides it among the atoms, and another division would give other shares.", "zero_of_the_shifts": "The blank only adds HfO₂ to HfO₂, which should shift nothing, yet its vacuum step lies 0.26 ± 0.05 V from that of the stack with no layer, for an unknown cause. So the zero of these shifts is unsure by about that much, and those from the blank were mostly more negative than the measured ones.", "threshold_shift_of_all_cells_V": {"mean": 0.0, "standard_error": 0.072, "cells": 127, "mean_from_the_stack_with_no_layer": 0.265}, "r2SCAN": {"vacuum_step_hafnia_less_silica_eV": 0.136, "slab_gap_eV": 2.066, "highest_filled_state_shares": {"Si": 0.0, "O": 0.94, "Hf": 0.06, "V": 0.0, "Be": 0.0}, "lowest_empty_state_shares": {"Si": 0.0, "O": 0.25, "Hf": 0.03, "V": 0.72, "Be": 0.0}, "threshold_shift_V": -0.533, "largest_force_left_eV_per_angstrom": 0.076, "dopants": {"Be": {"effective_coordination_number": 2.97, "oxygen_bond_angstrom": 1.562, "share_of_its_oxygens_on_Si": 0.57, "share_of_its_oxygens_on_Hf": 0.14}, "V": {"effective_coordination_number": 4.07, "oxygen_bond_angstrom": 1.738, "share_of_its_oxygens_on_Si": 0.21, "share_of_its_oxygens_on_Hf": 0.67}}, "Si_O_Si_bridges": 43, "oxygens_on_one_Si": 10, "O_O_bonds": 0}, "structure_from_the_learned_potentials": {"cell_angstrom": [10.5, 10.5, 30.0], "elements": "Si O O Si Si Si Si O O Si Si O Si O O O O O O Si O O Si O O O O Si O Si O Si O O O O O O Si O O O Si O Si O Si Si O Si O Si Si O O Si O O O O O O O Si O Si O O O O O O O O O O Hf O O O O O O Hf Hf O Hf Hf Hf Hf O Hf O O Hf Hf Hf O O O O O O Hf Hf O O O O O O O Hf O O Hf O O O O O Hf O Hf O O O O O O O Hf O Hf O Hf Hf O O O Hf O Hf Hf V O O O O Be Be O O O O O O O O O V O O V V O V V O", "tags": "1110011111001010100011011001101010001010101110000111001010011011011101011112112112111111121112112111212211211121221112212111221212211211211122111111111111111111111111111", "positions_angstrom": [[0.526, 9.659, 10.607], [3.963, 4.103, 10.693], [2.171, 7.431, 12.241], [3.596, 3.694, 6.429], [5.059, 10.08, 8.249], [7.142, 4.18, 12.104], [7.402, 6.311, 15.319], [0.486, 8.052, 10.378], [8.424, 4.223, 13.112], [0.729, 7.022, 11.623], [6.963, 6.134, 8.017], [6.933, 4.547, 8.307], [8.404, 7.929, 12.826], [4.485, 0.013, 5.039], [5.736, 3.561, 12.633], [4.47, 0.942, 7.553], [2.043, 10.167, 10.567], [0.477, 1.61, 7.696], [4.698, 9.013, 7.102], [1.615, 8.083, 6.888], [3.848, 5.486, 12.921], [10.05, 5.615, 9.166], [4.222, 6.594, 6.382], [10.219, 3.26, 10.756], [7.703, 3.353, 10.74], [10.227, 4.294, 7.038], [6.672, 10.283, 8.416], [3.742, 7.11, 12.596], [2.541, 10.445, 13.856], [5.058, 1.201, 6.036], [8.712, 1.378, 12.152], [3.952, 9.093, 5.638], [10.094, 10.442, 9.537], [4.401, 7.62, 5.102], [2.312, 8.982, 5.679], [0.42, 6.954, 6.816], [1.423, 4.036, 17.028], [8.428, 6.353, 7.314], [4.148, 3.081, 9.435], [5.656, 6.439, 7.125], [9.871, 7.21, 12.57], [4.059, 3.789, 7.977], [3.465, 0.352, 10.492], [3.247, 1.783, 9.78], [7.098, 3.199, 9.18], [4.502, 2.638, 5.585], [7.608, 0.792, 7.517], [0.862, 3.185, 7.513], [8.03, 2.126, 8.388], [6.367, 7.046, 10.919], [7.541, 7.037, 13.886], [0.395, 4.496, 10.044], [9.959, 5.845, 7.555], [2.048, 3.235, 6.413], [7.505, 8.033, 11.487], [10.395, 0.1, 7.95], [6.644, 7.02, 9.33], [1.39, 3.783, 8.94], [3.802, 5.15, 5.781], [4.404, 9.828, 9.668], [3.632, 9.592, 16.065], [8.996, 0.065, 7.088], [9.769, 3.105, 15.394], [4.169, 4.017, 12.316], [0.916, 9.347, 7.689], [9.379, 0.188, 12.957], [5.677, 2.535, 9.49], [4.84, 7.375, 11.384], [6.688, 1.162, 6.201], [0.982, 5.478, 11.198], [2.917, 7.122, 7.297], [6.752, 5.591, 11.492], [4.237, 6.448, 16.219], [1.212, 3.833, 20.328], [9.249, 10.069, 20.172], [6.741, 0.374, 24.961], [10.377, 1.271, 16.114], [0.032, 9.969, 12.088], [8.671, 6.15, 23.321], [8.586, 0.618, 16.818], [8.37, 9.462, 13.364], [9.935, 4.11, 22.58], [3.355, 7.868, 21.428], [7.969, 9.176, 16.507], [1.6, 0.543, 18.85], [4.931, 0.512, 18.007], [7.985, 4.119, 19.253], [2.117, 6.014, 15.954], [0.14, 2.516, 21.53], [5.268, 5.95, 23.83], [9.238, 7.7, 21.233], [5.631, 2.322, 21.928], [6.795, 8.555, 20.852], [3.581, 9.541, 23.789], [5.478, 9.87, 19.972], [10.434, 6.084, 21.999], [7.607, 7.728, 22.615], [10.409, 1.482, 18.293], [8.956, 2.611, 20.238], [1.986, 9.142, 19.051], [6.653, 4.951, 24.805], [7.24, 9.633, 18.491], [0.373, 7.651, 23.085], [5.501, 9.992, 23.77], [5.599, 6.133, 20.062], [3.702, 5.491, 20.262], [7.415, 2.816, 22.871], [6.13, 6.298, 22.009], [2.841, 2.077, 18.244], [0.797, 6.617, 20.071], [1.993, 2.613, 22.706], [4.063, 2.705, 20.6], [2.745, 0.685, 22.533], [6.066, 8.02, 23.941], [4.62, 3.003, 16.851], [8.381, 8.176, 19.471], [3.918, 0.016, 20.96], [6.386, 0.406, 22.154], [4.627, 4.237, 22.808], [4.012, 8.037, 13.86], [3.514, 6.681, 24.333], [2.966, 4.188, 21.676], [7.594, 6.241, 19.475], [2.788, 7.453, 19.581], [8.55, 9.407, 23.232], [9.894, 0.942, 22.676], [7.262, 2.711, 18.097], [8.906, 2.537, 24.91], [6.222, 3.982, 20.338], [1.842, 5.776, 22.298], [4.461, 1.427, 23.357], [5.187, 2.666, 18.826], [9.615, 8.552, 15.375], [8.183, 1.066, 23.791], [1.255, 0.89, 20.771], [10.163, 9.527, 22.011], [8.307, 4.193, 24.006], [6.299, 5.092, 15.329], [2.537, 6.129, 17.987], [6.336, 1.304, 19.935], [2.464, 7.809, 23.088], [1.46, 9.74, 22.837], [8.402, 1.008, 18.884], [0.891, 5.09, 18.769], [2.718, 2.95, 16.661], [4.234, 0.552, 11.926], [9.56, 4.781, 18.358], [10.055, 0.642, 14.34], [0.687, 5.167, 14.463], [9.06, 2.496, 11.24], [3.016, 8.878, 14.694], [7.158, 7.34, 16.504], [4.807, 7.901, 19.234], [3.212, 2.835, 12.967], [3.338, 4.353, 15.537], [0.426, 6.684, 16.953], [0.885, 10.064, 16.851], [1.969, 1.826, 15.706], [6.226, 9.865, 15.787], [1.821, 7.962, 15.364], [9.647, 4.488, 14.493], [8.81, 5.524, 15.569], [4.673, 1.228, 14.786], [4.848, 0.157, 16.272], [3.592, 1.133, 13.447], [5.471, 4.929, 18.111], [0.365, 8.373, 16.463], [4.935, 4.964, 16.42], [9.466, 8.501, 17.839]]}, "structure_after_r2SCAN": {"cell_angstrom": [10.5, 10.5, 30.0], "elements": "Si O O Si Si Si Si O O Si Si O Si O O O O O O Si O O Si O O O O Si O Si O Si O O O O O O Si O O O Si O Si O Si Si O Si O Si Si O O Si O O O O O O O Si O Si O O O O O O O O O O Hf O O O O O O Hf Hf O Hf Hf Hf Hf O Hf O O Hf Hf Hf O O O O O O Hf Hf O O O O O O O Hf O O Hf O O O O O Hf O Hf O O O O O O O Hf O Hf O Hf Hf O O O Hf O Hf Hf V O O O O Be Be O O O O O O O O O V O O V V O V V O", "tags": "1110011111001010100011011001101010001010101110000111001010011011011101011112112112111111121112112111212211211121221112212111221212211211211122111111111111111111111111111", "positions_angstrom": [[0.558, 9.712, 10.623], [4.028, 4.165, 10.682], [2.241, 7.483, 12.216], [3.596, 3.694, 6.429], [5.059, 10.08, 8.249], [7.217, 4.261, 12.1], [7.525, 6.418, 15.318], [0.537, 8.107, 10.38], [8.514, 4.308, 13.084], [0.793, 7.074, 11.617], [6.963, 6.134, 8.017], [6.933, 4.547, 8.307], [8.47, 7.996, 12.816], [4.485, 0.013, 5.039], [5.808, 3.65, 12.634], [4.47, 0.942, 7.553], [2.068, 10.237, 10.615], [0.477, 1.61, 7.696], [4.698, 9.013, 7.102], [1.615, 8.083, 6.888], [3.937, 5.579, 12.905], [10.057, 5.623, 9.167], [4.222, 6.594, 6.382], [10.261, 3.307, 10.803], [7.742, 3.403, 10.732], [10.227, 4.294, 7.038], [6.672, 10.283, 8.416], [3.816, 7.199, 12.579], [2.621, 10.598, 13.866], [5.058, 1.201, 6.036], [8.729, 1.432, 12.17], [3.952, 9.093, 5.638], [10.117, 10.468, 9.541], [4.401, 7.62, 5.102], [2.312, 8.982, 5.679], [0.42, 6.954, 6.816], [1.557, 4.195, 17.056], [8.428, 6.353, 7.314], [4.177, 3.113, 9.444], [5.656, 6.439, 7.125], [9.937, 7.265, 12.572], [4.059, 3.789, 7.977], [3.495, 0.404, 10.503], [3.262, 1.828, 9.78], [7.115, 3.206, 9.189], [4.502, 2.638, 5.585], [7.608, 0.792, 7.517], [0.862, 3.185, 7.513], [8.03, 2.126, 8.388], [6.439, 7.117, 10.907], [7.596, 7.097, 13.858], [0.423, 4.525, 10.051], [9.959, 5.845, 7.555], [2.048, 3.235, 6.413], [7.59, 8.103, 11.46], [10.395, 0.1, 7.95], [6.679, 7.054, 9.313], [1.39, 3.783, 8.94], [3.802, 5.15, 5.781], [4.396, 9.852, 9.668], [3.771, 9.737, 16.054], [8.996, 0.065, 7.088], [9.905, 3.235, 15.362], [4.245, 4.107, 12.308], [0.916, 9.347, 7.689], [9.416, 0.257, 12.978], [5.698, 2.542, 9.502], [4.919, 7.459, 11.372], [6.688, 1.162, 6.201], [1.031, 5.534, 11.172], [2.917, 7.122, 7.297], [6.825, 5.663, 11.474], [4.37, 6.564, 16.209], [1.356, 4.012, 20.349], [9.404, 10.245, 20.181], [6.877, 0.566, 24.987], [10.496, 1.397, 16.099], [0.046, 10.02, 12.095], [8.807, 6.342, 23.347], [8.708, 0.759, 16.821], [8.423, 9.518, 13.389], [10.071, 4.302, 22.606], [3.463, 8.074, 21.441], [8.087, 9.322, 16.522], [1.716, 0.714, 18.881], [5.069, 0.663, 18.006], [8.149, 4.278, 19.287], [2.257, 6.152, 15.982], [0.284, 2.711, 21.576], [5.405, 6.143, 23.856], [9.379, 7.885, 21.266], [5.767, 2.517, 21.957], [6.944, 8.735, 20.871], [3.718, 9.734, 23.815], [5.615, 10.04, 19.998], [10.569, 6.278, 22.034], [7.744, 7.921, 22.641], [10.535, 1.636, 18.273], [9.114, 2.766, 20.257], [2.151, 9.325, 19.034], [6.789, 5.144, 24.83], [7.384, 9.781, 18.497], [0.509, 7.843, 23.111], [5.637, 10.185, 23.796], [5.753, 6.304, 20.102], [3.852, 5.69, 20.295], [7.551, 3.009, 22.897], [6.275, 6.487, 22.032], [2.961, 2.223, 18.257], [0.933, 6.795, 20.085], [2.129, 2.806, 22.732], [4.212, 2.907, 20.613], [2.881, 0.877, 22.559], [6.203, 8.213, 23.967], [4.749, 3.129, 16.855], [8.529, 8.348, 19.501], [4.069, 0.21, 20.981], [6.523, 0.598, 22.179], [4.763, 4.429, 22.833], [4.08, 8.147, 13.826], [3.651, 6.874, 24.359], [3.105, 4.387, 21.702], [7.742, 6.417, 19.492], [2.938, 7.632, 19.588], [8.686, 9.6, 23.258], [10.03, 1.134, 22.702], [7.417, 2.893, 18.116], [9.042, 2.73, 24.936], [6.38, 4.17, 20.356], [1.978, 5.968, 22.324], [4.598, 1.62, 23.383], [5.335, 2.84, 18.846], [9.727, 8.67, 15.376], [8.319, 1.258, 23.817], [1.391, 1.08, 20.79], [10.3, 9.717, 22.049], [8.444, 4.385, 24.032], [6.446, 5.181, 15.373], [2.669, 6.31, 18.004], [6.475, 1.474, 19.938], [2.601, 8.001, 23.114], [1.596, 9.932, 22.863], [8.54, 1.175, 18.888], [1.029, 5.262, 18.792], [2.836, 3.095, 16.677], [4.302, 0.641, 11.908], [9.706, 4.941, 18.371], [10.114, 0.739, 14.341], [0.82, 5.281, 14.427], [9.087, 2.563, 11.281], [3.14, 8.977, 14.72], [7.3, 7.471, 16.485], [4.952, 8.07, 19.259], [3.28, 2.942, 12.968], [3.461, 4.479, 15.547], [0.545, 6.81, 16.936], [1.009, 10.199, 16.826], [2.076, 1.987, 15.71], [6.359, 10.021, 15.781], [1.947, 8.094, 15.38], [9.782, 4.612, 14.449], [8.959, 5.665, 15.52], [4.783, 1.343, 14.765], [4.981, 0.309, 16.278], [3.693, 1.25, 13.439], [5.559, 5.061, 18.136], [0.473, 8.51, 16.469], [5.063, 5.07, 16.438], [9.609, 8.651, 17.848]]}, "run_times": ["melt and quench of 2 cells with the learned potential PET-MAD, 64 runs (169 atoms): 3,076 to 5,686 s each on 4 vCPUs (AMD EPYC, Intel Xeon).", "r²SCAN relaxation, 127 runs (169 atoms): 107 to 1,197 s each on 16 vCPUs (AMD EPYC, Intel Xeon).", "HSE06 single point, 4 runs (169 atoms): 589 to 665 s each on 16 vCPUs (AMD EPYC)."]}